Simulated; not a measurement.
{"film": "amorphous In–Ga–Zn oxide (In:Ga:Zn = 5:1:6)", "defect": "a doubly ionised oxygen vacancy", "series": "Oxygen vacancies in whole cells of amorphous In–Ga–Zn oxides, from film to film", "method": "Plane-wave PAW DFT in our DFT code, at the one k-point (¼, ¼, ¼) and at the film's own fixed lattice. r²SCAN found the structures, with the middle of a smooth cutoff at 330 eV in the searches and then at 540 eV. HSE06, DD-PBE0 and HISS are single points at those structures, at 510 eV. DD-PBE0 has 1/ε∞ = 0.256 of exact exchange, by the film's calculated ε∞, and HISS is a double range-separated hybrid. An even number of electrons was relaxed without spin, and then tested for a lower magnetic state in r²SCAN, but not in the hybrids. \"HSE06, relaxed\" has each structure converged again in HSE06. The search alone was at the k-point (½, ½, ½). A site is named by the metals about its O in the perfect film. A vacancy's site is the O's place that is left over when all O are matched to those by the least movement. The vacancy was relaxed at every O, and again with each near O halfway into it. Further starts came from a learned potential, which relaxed nine hard shakes at every O, and annealed the 16 lowest sites for 16 ps at up to 900 K. The neutral vacancy was relaxed at every O and about the lowest ionised forms, with metals drawn together, but had no anneal of its own, which may raise the level. A neutral form counts only if it keeps its electrons, though one that gives them to the conduction band may lie lower. A minimum or a hop wasn't kept if its atoms that move over 0.5 Å (16 or more, for a neutral form) form a chain across the cell, and so join their own images. A glass can relax for good when it's disturbed. So at low or limiting minima the defect was undone and the film relaxed, and any gain of over 0.05 eV was added back there, and at each minimum that is nearer to that film than to the first. That test can miss a gain, so a low site may still owe some of its depth to one. It can also find a gain that a form hadn't taken, which puts that form too high. A vacancy's O was put back in its own place and in other holes, 24 of them for the lowest sites. A minimum's chain across the cell was counted from the first film. But once the search had ended, up to two refused minima of charge +2 were tested further, if they lay over 0.05 eV under the lowest and had no chain as counted from a film that had relaxed for good. Each was kept if it stayed that low after more tests for a gain, and also after allowing for its change against plain vacancies in a cell four times as large. A gain that those tests found was also added back at any kept minimum that is nearer to its film than to every earlier one. The table's energies are r²SCAN single points at 540 eV on the search's structures. An O's lowest minimum may also be one that the search for hops came upon, and the low sites were searched hardest. The cell's lowest were relaxed again at 540 eV. A linear fit of ours, of the hybrids' energies to interatomic distances, then picked any further minima of charge +2 that a hybrid might put under the lowest, and up to three of those were converged too. One was passed over if it lay in another relaxed film, or if its own or a neighbour's undoing showed a gain in r²SCAN, or by that fit one of over half its depth in a hybrid. No value is the fit's. A formation energy has the Fermi level at the same method's conduction edge, with the atoms at rest, counts O from ½O₂ and H from ½H₂, and has Kumagai and Oba's correction for a charge's images, as the mean over the cell's converged structures at that charge. The level is the Fermi level at which the lowest forms that were found at the two charges tie, wherever they lie in the cell. It's counted from that edge, so one in the gap is negative. Lengths, charges and harmonic wavenumbers are r²SCAN's. In, Ga and Zn count as bonded to O within 2.65, 2.35 and 2.5 Å, and to H within 2.45, 2.2 and 2.25. A bond to O is broken or made if it passes that by 0.15 Å on both sides.", "film's_making": "The film is modelled by 7 cubic, periodic and stoichiometric cells of 162 atoms, with no surface and no hydrogen of their own. A learned potential cooled each from a melt, at 10 K/ps from 1,900 to 700 K, at no pressure. 1 more of this film's cells was dropped for beginning to crystallise. r²SCAN relaxed the cells to zero pressure, though a cube keeps a shear stress of about 1 GPa, and aged them: it put a vacancy (neutral, and +2) or a proton at each O, or a hydride beside each metal atom, relaxed, undid that and relaxed again, and kept any form that was over 0.04 eV lower with no O–O or metal–metal bond. A wider search can still find lower ones. A sputtered or ALD film isn't made so, and its structure may differ.", "known_errors": "In six cells of different compositions, r²SCAN's search for the ionised vacancy went on with more starts at every O, about 65% more hops and a longer anneal at 1,000 K, which lowered the lowest site in two, by 0.05 and 0.15 eV (2 and 10% of the long-range barrier). None of those cells was of lowered density. A minimum that is nearer to several relaxed films than to the first takes the greatest of their gains, which may be too much. At the search's own sites every method takes r²SCAN's gain, which the lowest has in about a third of the cells. Some of a site's depth in a hybrid may be a gain of the film's that r²SCAN lacks. The remaining tests were of defects at single sites in such films. Forms in five compositions were relaxed again in cells eight times as large, in r²SCAN at the lower cutoff and with no new search. Some bare vacancies then gave their electrons to the band, and fell by 0.4 to 1.5 eV (30% of r²SCAN's gap or more), so the small cell can hold forms that a film wouldn't. They were all three neutral ones whose filled level lay within 0.3 eV of the conduction edge, three of 13 from there to 0.7, and seven of nine at +1 within 0.6, but none of 13 deeper forms. With electrons kept at the defect, 39 levels moved by 0.05 eV (root mean square; 4% of that gap), and 81 formation energies by 0.06, but 20 others, in which more than five atoms move over 0.5 Å, by 0.18 (15%). At the same structures, 16 r²SCAN levels differed in VASP by 0.04 eV, and 40 formation energies by 0.07 (root mean squares; 3 and 5% of the gap). From each method's conduction edge, 29 levels lay on average 0.57 eV higher in r²SCAN than in the RPA with G₀W₀'s edge, and 0.40 higher in HSE06 (19 and 14% of G₀W₀'s gap). DD-PBE0's and HISS's differed from the RPA's by 2 and 5% of it (root mean squares), though their gaps are 17% wider.", "lab_check": "We found no measured thermodynamic level or formation energy of this defect in an amorphous film, so those and their trends with composition are unchecked. In crystalline ZnO, each method makes the vacancy deep, with no stable +1 charge, as is observed. Its filled level's depth there was 32% (1.0 eV) less than its absorption peak's energy in HSE06, which misses our bar of 0.8 eV, and 9 to 11% less in DD-PBE0 and HISS. With no bar set, 53 neutral vacancies' filled levels in amorphous InGaZnO₄ were compared with the mean optical depths of states in two sorts of transistor, which were put down to vacancies only by comparison with DFT. On average HSE06's were 17 and 31% too shallow, DD-PBE0's 36 and 13% too deep, and HISS's within 15%. HSE06's gap of amorphous InGaZnO₄ is 21% under measured ones, and DD-PBE0's and HISS's are 8 to 9% over.", "cell": {"name": "cell 2", "atoms": "In30 Ga6 Zn36 O90", "side_Å": 12.76, "film's_density_g/cm³": 6.14, "defects_per_cm³": "5e+20"}, "table_in_r²SCAN": {"columns": "the O that was taken out and its metals; after a plain relaxation, the O whose place is vacant, the furthest move of an atom in Å and the energy; and the energy of the lowest minimum that was found with the first O's place vacant. Energies are in eV, over the table's lowest.", "rows": ["72 In2Zn2 72 1.1 1.16 0.75", "73 In3Zn 73 0.5 1.91 1.91", "74 InZn3 74 1.0 1.10 0.69", "75 InZn3 75 0.8 2.48 2.48", "76 In2Zn 76 1.0 1.18 0.66", "77 InGaZn2 76 2.3 0.66 1.47", "78 In2Zn2 78 0.8 1.30 1.30", "79 In2Zn 79 1.5 0.88 0.88", "80 In2Zn2 80 0.9 2.08 1.88", "81 In3Zn 81 1.0 1.48 0.55", "82 InGaZn2 82 1.1 1.47 1.26", "83 InGaZn2 83 1.2 0.85 0.56", "84 In4 84 1.3 0.90 0.90", "85 In3Zn 85 0.7 2.73 2.73", "86 InZn3 86 0.9 1.19 0.50", "87 Zn4 87 1.0 1.59 1.40", "88 In3 88 1.3 1.00 0.83", "89 InZn3 83 2.3 0.56 0.83", "90 In2Zn 90 0.9 0.88 0.57", "91 In3Zn 91 1.0 2.59 2.59", "92 InZn3 92 1.4 1.20 1.20", "93 InZn3 93 1.3 1.11 0.93", "94 In2Zn2 94 1.5 1.95 1.95", "95 In2Zn2 127 2.8 0.00 0.72", "96 InGaZn 101 2.6 0.30 none", "97 In3 97 0.9 1.88 1.59", "98 In2Zn2 98 0.8 1.23 1.16", "99 In2GaZn 99 0.6 1.17 1.17", "100 InZn2 100 1.1 1.31 1.31", "101 In2GaZn 101 1.1 0.30 0.07", "102 In4 102 0.6 1.56 1.56", "103 In2GaZn 103 1.5 1.40 1.38", "104 In4 104 0.4 2.39 1.70", "105 GaZn2 105 0.9 1.77 1.70", "106 In3Zn 106 0.7 2.04 2.04", "107 In3 107 1.4 1.90 1.50", "108 In2Zn2 108 1.4 1.72 1.72", "109 InGaZn2 109 1.1 1.40 1.40", "110 GaZn2 110 1.2 1.62 1.62", "111 InZn3 111 1.3 1.01 1.01", "112 InZn3 112 1.1 0.90 0.80", "113 InZn3 113 0.9 1.70 1.70", "114 In2Zn2 114 1.4 1.97 1.45", "115 In2Zn2 115 1.1 1.52 1.36", "116 InGaZn2 121 1.7 1.94 1.70", "117 InZn3 117 0.9 1.90 1.90", "118 In2Ga 118 0.5 2.14 0.61", "120 In2Zn2 120 1.3 0.78 0.78", "121 InGaZn2 121 0.8 2.11 1.88", "122 In2GaZn 122 1.4 1.98 1.98", "123 InZn3 123 1.2 1.73 1.73", "124 In3Ga 124 0.8 0.75 0.20", "125 InGaZn2 147 1.7 2.21 1.29", "127 In2Zn2 127 1.1 0.00 0.00", "128 In3Zn 128 0.9 1.73 1.21", "130 In4 130 1.2 1.73 1.73", "131 In3Zn 131 0.6 1.92 1.76", "132 In2Zn2 138 1.6 1.48 1.59", "133 In2Zn2 97 2.8 1.78 none", "134 Zn4 127 2.5 0.00 1.17", "135 Ga2Zn 135 0.8 1.75 1.75", "136 In2Zn2 136 1.3 1.25 1.25", "137 InGa2 137 0.9 1.76 1.76", "138 In2Zn2 138 1.0 1.21 1.21", "139 Zn4 139 0.6 1.22 1.06", "140 InGaZn 140 1.6 1.37 0.94", "141 In2Zn 141 1.4 0.75 0.75", "142 In2Zn2 142 1.4 0.89 0.64", "143 In2Zn2 143 0.6 1.56 1.45", "145 In3 145 0.7 1.16 1.01", "146 In3Zn 146 0.9 1.57 1.41", "147 In2Ga 147 0.7 2.14 1.23", "148 In2Zn2 127 2.4 0.24 1.72", "149 GaZn2 83 1.9 0.56 0.95", "150 InZn3 150 1.4 2.29 1.60", "151 In2Zn2 151 1.5 1.23 0.78", "152 InGaZn2 152 1.1 1.38 1.37", "153 In3Zn 153 1.1 0.95 0.95", "154 InZn3 154 0.7 1.97 1.97", "155 In3 155 1.4 1.58 1.58", "156 In2Zn 153 1.9 1.01 1.44", "157 InZn2 157 1.3 1.07 1.07", "158 Zn4 158 0.9 2.31 2.31", "159 In3Zn 153 1.6 0.95 0.96", "160 In2Zn2 160 0.8 1.16 1.16", "161 InZn3 161 1.1 1.56 0.85"], "after_a_plain_relaxation": {"mean_eV": 1.42, "standard_deviation_eV": 0.6, "mean_by_metals_eV": {"In2Zn": "0.94 at 5 sites", "In2Zn2": "1.23 at 20 sites", "Zn4": "1.28 at 4 sites", "GaZn2": "1.32 at 3 sites", "In2GaZn": "1.48 at 5 sites", "InZn3": "1.50 at 15 sites", "In3": "1.50 at 5 sites", "InGaZn2": "1.50 at 8 sites", "In4": "1.64 at 4 sites", "In3Zn": "1.79 at 11 sites"}}}, "O_whose_plain_relaxation_failed_or_spanned_the_cell": {"In4": 1}, "cell's_gap_eV": {"r²SCAN": 1.1, "HSE06": 2.17, "DD-PBE0": 2.92, "HISS": 3.07, "HSE06, relaxed": 2.24}, "lowest_at_charge_+2": [{"site": "O 127 (In2Zn2)", "its_metals_in_the_perfect_film_(and_how_many_O_each_has)": "Zn at 2.07 Å (4 O), Zn at 2.10 Å (5 O), In at 2.16 Å (6 O), In at 2.19 Å (5 O)", "film's_change": {"furthest_move": "O by 1.12 Å", "move_over_0.5_Å": "1 O", "bonds_broken": "1 Zn–O", "bonds_made": "1 In–O and 1 Zn–O"}, "atoms_within_3.5_Å_xyz": "O -1.96 0.53 -0.44; Zn -0.78 0.40 -2.06; In 2.29 0.11 -0.74; O -0.61 -1.72 1.60; Zn -0.33 -2.48 -0.23; O -0.64 -1.59 -1.87; In -1.70 0.21 1.94; O 1.91 1.96 0.15; O 1.14 0.93 -2.39; O 0.26 0.57 2.84; Zn 1.21 -1.21 2.42; O 2.67 -0.91 1.09; Zn 0.95 2.64 -1.44; Ga -2.20 2.36 -0.27; Zn 1.34 2.10 2.08; O -1.05 2.78 -1.61; O -1.90 2.47 1.58; O 2.43 -1.69 -1.86", "formation_energy_eV": {"r²SCAN": 1.35, "HSE06": 1.45, "DD-PBE0": 2.11, "HISS": 2.39, "HSE06, relaxed": 1.54}, "notes": ["Here or in a minimum beside it the film itself has relaxed for good, for which 0.13 eV, from the search, was added to every method's energy."]}, {"site": "O 127 (In2Zn2)", "its_metals_in_the_perfect_film_(and_how_many_O_each_has)": "Zn at 2.07 Å (4 O), Zn at 2.10 Å (5 O), In at 2.16 Å (6 O), In at 2.19 Å (5 O)", "film's_change": {"furthest_move": "Zn by 1.26 Å", "move_over_0.5_Å": "4 Zn and 3 O", "bonds_broken": "1 In–O and 5 Zn–O", "bonds_made": "2 In–O, 1 Ga–O and 7 Zn–O"}, "formation_energy_eV": {"r²SCAN": 1.38}, "notes": ["Here or in a minimum beside it the film itself has relaxed for good, for which 0.10 eV, from the search, was added to every method's energy."]}], "lowest_at_charge_0,_from_208_starts": [{"site": "O 81 (In3Zn)", "trapped_electrons": {"of_the_highest_filled_level": "In with 3 O has 23% (and gains 0.78 e), Zn with 3 O has 13% (and gains 0.25 e)", "closest_of_those_metals": "In–Zn at 2.64 Å, against 3.23 in the perfect film"}, "film's_change": {"furthest_move": "Zn by 0.31 Å"}, "atoms_within_3.5_Å_xyz": "Zn -0.51 -1.70 0.11; In 1.58 -0.39 -0.80; O -0.10 -1.13 2.19; In -2.13 1.07 -0.67; O -1.95 -1.10 -1.09; In 0.03 0.96 2.38; O -1.78 1.29 1.38; O -0.20 2.62 -0.82; O 2.63 1.26 -0.09; O 1.41 0.66 -2.73; In -0.53 -0.01 -3.36; Zn 1.63 2.50 -1.74; O 2.09 0.48 2.75; Zn 1.97 -1.44 2.50", "formation_energy_eV": {"r²SCAN": 2.42, "HSE06": 2.18, "DD-PBE0": 2.2, "HISS": 2.6, "HSE06, relaxed": 2.18}}, {"site": "O 81 (In3Zn)", "trapped_electrons": {"of_the_highest_filled_level": "In with 3 O has 24% (and gains 0.79 e), Zn with 3 O has 12% (and gains 0.21 e)", "closest_of_those_metals": "In–Zn at 2.65 Å, against 3.23 in the perfect film"}, "film's_change": {"furthest_move": "Zn by 1.27 Å", "move_over_0.5_Å": "3 Zn", "bonds_broken": "4 Zn–O", "bonds_made": "3 Zn–O"}, "formation_energy_eV": {"r²SCAN": 2.43, "HSE06": 2.21, "DD-PBE0": 2.23, "HISS": 2.61, "HSE06, relaxed": 2.22}}], "level_(+2/0)_from_the_conduction_edge_eV": {"r²SCAN": 0.54, "HSE06": 0.37, "DD-PBE0": 0.04, "HISS": 0.1, "HSE06, relaxed": 0.32}, "methods_agree_on_its_sign": true, "notes": ["The defect was undone at 75 minima of charge +2, and gains of up to 0.45 eV were added back at 36 of all 542.", "In the search's r²SCAN a refused minimum lay 0.54 eV (39% of the long-range barrier) under the lowest site, in a film that had relaxed for good, with the gain that was then known added back. It wasn't kept, as its own or a neighbouring minimum's test found a still lower film, though it may not have taken all that gain.", "In the search's r²SCAN a refused minimum lay 0.24 eV (18% of the long-range barrier) under the lowest site, in a film that had relaxed for good, with the gain that was then known added back. It wasn't kept, as its own or a neighbouring minimum's test found a still lower film, though it may not have taken all that gain."], "run_times": ["rough r²SCAN relaxations of a search, in our DFT code, 109 runs (161 atoms): 97 to 1,814 s each on 4 vCPUs (AMD EPYC, Intel Xeon).", "relaxations with a learned potential, and not DFT, 2 runs (161 atoms): 54 to 72 s each on one shared H100.", "anneals by molecular dynamics, and relaxations with a learned potential, and not DFT, 2 runs (161 atoms): 183 to 258 s each on one shared H100.", "r²SCAN single points at the search's sites, with the search for lower states, in our DFT code, 6 runs (161 atoms): 52 to 96 s each on one H100.", "r²SCAN relaxation and single point, in our DFT code, 10 runs (161 to 162 atoms): 164 to 664 s each on 8 vCPUs (AMD EPYC, Intel Xeon).", "single points in HSE06, DD-PBE0, HISS, with the search for lower states, in our DFT code, 23 runs (161 atoms): 38 to 55 s each on one H100.", "HSE06 relaxation and single point, in our DFT code, 9 runs (161 atoms): 22 to 36 s each on one H100.", "single points in HSE06, DD-PBE0, HISS, with the search for lower states, in our DFT code (162 atoms): 48 s on one H200.", "HSE06 relaxation and single point, in our DFT code (162 atoms): 25 s on one H200.", "rough r²SCAN relaxations of a search, in our DFT code (162 atoms): 50 s on 8 vCPUs (AMD EPYC).", "single points in r²SCAN, HSE06, DD-PBE0, HISS, with the search for lower states, in our DFT code (162 atoms): 124 s on one H200.", "single points in HSE06, with the search for lower states, in our DFT code (162 atoms): 35 s on one H200.", "the whole cell's rough r²SCAN force constants, by finite differences, in our DFT code, 24 runs (161 atoms): 125 to 181 s each on one H100.", "r²SCAN saddle search and single point, in our DFT code, 17 runs (161 atoms): 177 to 859 s each on 8 vCPUs (AMD EPYC, Intel Xeon).", "HSE06 saddle search and single point, in our DFT code, 14 runs (161 atoms): 29 to 80 s each on one H100.", "single points in HSE06, DD-PBE0, HISS, with the search for lower states, in our DFT code, 3 runs (161 atoms): 568 to 3,071 s each on 16 vCPUs (AMD EPYC, Intel Xeon).", "HSE06 saddle search and single point, in our DFT code, 3 runs (161 atoms): 1,901 to 2,476 s each on 16 vCPUs (Intel Xeon).", "the molecule O₂ in each method, in our DFT code (2 atoms): 66 s on one H200."]}